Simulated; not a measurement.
{"formula": "Na2LiPaS4", "space_group": "P2/m", "property": "relaxed structure and formation energy", "method": {"name": "r²SCAN", "program": "dft", "known_error": "On compounds of Pa to Cm in our tests, with or without rVV10, it missed over 50 measured formation enthalpies by 0.07 to 0.08 eV per atom and 147 volumes by 2.2% on average. Its competing phases and elements may have used any of our builds. Put on one zero, their energies agreed within 0.13 meV per atom in nine of ten, but about one magnetic run in fifty ended in another state."}, "notes": ["A learned potential took the relaxation's first steps, and DFT finished it. No distortion of lower symmetry was looked for, except any that an order of spins or orbitals brings, so the crystal may be unstable against one.", "The values with spin–orbit coupling rest on a further run, with no atom moved. All the others leave it out. With Pa to Cm we haven't tested the coupling's effect on the formation energy against measurement, and it can differ much between functionals and between programs.", "The hull is built from a list of measured and predicted phases of these elements, in the same method. Most of those were relaxed by a learned potential and then loosely by DFT, which in a few left the potential's cell as it was.", "In our tests the cohesive energies of Th to Cm missed by up to 1 eV per atom.", "A label such as Na1 counts that element's sites, in the structure's order.", "The formation energy is relative to bcc Na, bcc Li, tetragonal Pa and orthorhombic S₈.", "Our list of phases has no other structure of this formula, so none was compared.", "Few compounds of Pa have been made, so a missing competing phase is likelier than usual.", "Protactinium has no stable isotope, so this crystal is radioactive.", "The gap in r²SCAN is typically 20 to 30% too narrow, by our tests.", "With spin–orbit coupling a gap in r²SCAN is usually too narrow, so it needn't be nearer the real one than the gap without."], "values": {"formation_energy_eV_per_atom": -1.674, "energy_above_hull_meV_per_atom": 23, "cohesive_energy_eV_per_atom": 4.41, "band_gap_eV": 1.81, "gap_is_direct": false, "least_direct_gap_eV": 1.86, "density_g_per_cm3": 3.94, "volume_Å3_per_atom": 21.72, "magnetic_order": "none", "formation_energy_with_spin_orbit_eV_per_atom": -1.682, "band_gap_with_spin_orbit_eV": 1.63, "least_direct_gap_with_spin_orbit_eV": 1.68, "dimensions_of_bonding": 3, "is_polar": false, "nearest_neighbours_Å": {"Pa–S": 2.55, "Li–S": 2.62, "Na–S": 2.82}, "neighbours": {"Na1": "6 S (2 at 2.89 and 4 at 2.95 Å) [NaS₆ octahedron, angles 85 to 95°]", "Na2": "6 S (2 at 2.82 and 4 at 2.89 Å) [NaS₆ octahedron, angles 82 to 98°]", "Li": "6 S (2 at 2.62 and 4 at 2.78 Å) [LiS₆ octahedron, angles 86 to 94°]", "Pa": "6 S (2 at 2.55 and 4 at 2.72 Å) [PaS₆ octahedron, angles 84 to 96°]", "S1": "1 Pa at 2.55 Å, 2 Li at 2.78 Å and 3 Na at 2.89 Å", "S2": "1 Li at 2.62 Å, 2 Pa at 2.72 Å and 3 Na (1 at 2.82 and 2 at 2.95 Å)"}, "shortest_distances_of_other_pairs_Å": {"Na–Na": 3.86, "Li–Pa": 3.86, "Na–Li": 3.96, "Na–Pa": 3.96}, "lowest_mixture_of_other_formulas": [{"formula": "Na3PaS4", "space_group": "P2/c", "share_of_atoms": 0.667, "formation_energy_eV_per_atom": -1.7, "structure_is_by_analogy": true}, {"formula": "Li3PaS4", "space_group": "P2/c", "share_of_atoms": 0.333, "formation_energy_eV_per_atom": -1.694, "structure_is_from": "Alexandria"}], "energy_above_that_mixture_meV_per_atom": 23}, "structure": {"cell": {"a": 6.57, "b": 4.038, "c": 6.88, "beta": 107.8}, "sites": [["Na", "1a", 0, 0, 0], ["Na", "1e", 0.5, 0.5, 0], ["Li", "1f", 0, 0.5, 0.5], ["Pa", "1g", 0.5, 0, 0.5], ["S", "2m", 0.2568, 0, 0.7258], ["S", "2n", 0.262, 0.5, 0.2789]], "relaxed_in": "r²SCAN", "before_relaxation": {"source": "a calculated one from the Alexandria database", "space_group": "P2/m", "cell": {"a": 6.59, "b": 4.056, "c": 6.93, "beta": 107.72}, "sites": [["Na", "1a", 0, 0, 0], ["Na", "1e", 0.5, 0.5, 0], ["Li", "1f", 0, 0.5, 0.5], ["Pa", "1g", 0.5, 0, 0.5], ["S", "2m", 0.256, 0, 0.7239], ["S", "2n", 0.2635, 0.5, 0.2814]]}}, "notes_on_the_results": {"notes": ["Through its 6 S, Na1 shares edges with 6 Na, 4 Li and 2 Pa, and corners with 6 Pa. Through its 6 S, Na2 shares edges with 6 Na, 2 Li and 4 Pa, and corners with 6 Li. Through its 6 S, Li shares edges with 6 Na, 2 Li and 4 Pa, and corners with 6 Na. Through its 6 S, Pa shares edges with 6 Na, 4 Li and 2 Pa, and corners with 6 Na.", "No moments survive from a start with parallel spins.", "The band gap is indirect, from a point near k = (0.33, 0.14, 0.34) to the zone-boundary point k = (0.5, 0.5, −0.5). The least direct gap lies at the zone-boundary point k = (0.5, 0.5, −0.5). Here k is in the reciprocal axes of the conventional cell."]}, "run_times": {"relaxation_and_ground_state": ["The learned potential PET-MAD, first guess at the structure, which DFT may not use (8 atoms): 13 s on 4 vCPUs (AMD EPYC).", "r²SCAN single point, 3 runs (8 atoms): from 5 s (36 k-points) to 11 s (240 k-points) on 4 vCPUs (Intel Xeon), summing to 25 s.", "r²SCAN relaxation (8 atoms, 54 k-points, 6 steps): 12 s on 4 vCPUs (Intel Xeon).", "r²SCAN single point with band energies, 3 runs (8 atoms, 54 k-points): from 5 s (bands at 15 k-points) to 10 s (bands at 122 k-points) on 4 vCPUs (Intel Xeon), summing to 23 s.", "r²SCAN+SOC single point with band energies, 2 runs (8 atoms, 36 k-points): 7 s (bands at 13 k-points) and 7 s (with a search for the band edges over many further k-points) on 16 vCPUs (Intel Xeon).", "Together these used 8.6 vCPU-minutes."]}}